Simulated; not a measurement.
{"step": "Rh(CH3NC(CH3)NCH2)(CO)2* → Rh(CO)2* + CH3NC(CH3)NCH2*", "face": "Rh(111)", "about": "Part of a network of reactions for the thermal atomic layer deposition of Rh on itself. The slab was cut from the crystal at rev-vdW-DF2's lattice (a = 3.811 Å), and is 6.6 Å thick, with its lowest 50% of atoms held. In rev-vdW-DF2's tests of this slab with Cl, CO and an adatom, a finer k-mesh than the energies' moved an energy of adsorption by up to 0.01 eV (0.6%), a wider cell (where the site was the same) by 0.04 eV (2.1%), and more held layers by 0.06 eV (3.0%), where the percentages are of those energies' mean size. The clean slab has no moment in rev-vdW-DF2, but r²SCAN+rVV10 has a magnetic state that is 3 meV an atom lower, which isn't used.", "method": "Plane-wave PAW DFT in our DFT code. rev-vdW-DF2 made the structures and vibrations, from starts that learned potentials proposed, and r²SCAN+rVV10, optB88-vdW and RPBE are single points on those structures. optB88-vdW is close kin to rev-vdW-DF2, so their agreement shows little, and RPBE has no dispersion, so it binds large fragments too weakly. A star marks what is adsorbed. Each fragment is alone in its cell on a clean face, where a film that grows is crowded and rough. Energies are electronic, with no zero-point energy unless they say so. The slab is Rh100, with its lowest 50 atoms held, in a cell of 1.57 nm² by 25 Å, with a dipole correction. Its k-mesh is 2×2 shifted for structures and 3×3 for energies, which are extrapolated from a Gaussian smearing of 0.2 eV. Each energy had a search for lower electronic states. rev-vdW-DF2's also tested for a magnet, and the other methods have spin only where it found one. Wavenumbers are with the slab held still, so by the reduced mass the stretch of a bond to one of its atoms is too low, by up to about half where that atom is much the lighter. Reactants and products are each at their lowest found, and apart, from runs that aren't among those timed here. Atoms count as bonded within 1.22 times the sum of their covalent radii plus 0.1 Å, and hollows of different stacking aren't told apart.", "search": "The learned potential PET-MAD began 32 scans, and refined the lowest, which it also tried at 24 other places. Another learned potential climbed from 32 copies of the lowest tops. DFT tried 3 of the lowest paths, and a lower one may exist. Moves between sites and conformers are taken to be faster than the step. One calculator jumped between all these structures, which is the likely cause of any warning on its trajectory's energy.", "known_errors": ["Against 15 barriers of small molecules on Ru, Rh, Ir and NiAl, derived from measurements (three are those of functionals that match molecular beams, one of them RPBE), the mean absolute error was 0.41 eV (46% of the mean size) in rev-vdW-DF2, 0.50 (55%) in r²SCAN+rVV10, 0.35 (39%) in optB88-vdW and 0.16 (18%) in RPBE. On average rev-vdW-DF2 put the 7 from the gas 0.56 eV (77%) too low, the 5 splittings on the surface 0.29 eV (31%) too low and the 3 recombinations 0.28 eV (22%) too high. In rev-vdW-DF2, 29 differences between them of over 0.2 eV (0.87 on average) were 58% off, and 86% had the right sign. So rev-vdW-DF2 missed our pass mark (0.2 eV and 25%, with differences under 50% off and 85% right in sign). RPBE met it. Trends between faces are barely tested. No measured case had a halogen, a precursor or a large ligand, or was on Mo or a silicide.", "In all 26 whole reactions that were checked against tabulated enthalpies (of metal halides, carbonyls and RuO₄), all four methods put the way from the gaseous precursor to the film too far uphill, by a mean 1.6 to 1.9 eV a molecule (47% to 57% of the mean size). Their spread doesn't show this error, and how it's shared among the steps is unknown.", "A random 162 steps were searched again on PET-MAD alone, about three times as hard and from another seed. In rev-vdW-DF2 its top was over 0.1 eV lower (about 14% of a typical barrier) in 24, and that much higher in 11. Only 10 of the lower ones were converged saddles that lead to the products, and those were at most 0.5 eV lower.", "As a test of the program alone, VASP made r²SCAN+rVV10 single points on the same structures for 1099 steps of smaller fragments without spin. Its barriers differed from our DFT code's by a mean 0.004 eV (0.6% of their mean size), and by at most 0.03."], "outcome": "The top is a saddle that was converged on DFT's forces, with a negative curvature along its mode. DFT relaxations from its two sides gave the structures before and after it. Those could stop at 0.05 eV/Å, so either may be a shelf and no true minimum.", "top_above_the_reactants_eV": {"rev-vdW-DF2": 0.38, "r²SCAN+rVV10": 0.52, "optB88-vdW": 0.28, "RPBE": -0.15, "range": "0.67 eV, 202% of their mean size (0.24 eV without RPBE)"}, "reaction_energy_eV": {"rev-vdW-DF2": -0.2, "r²SCAN+rVV10": -0.2, "optB88-vdW": -0.19, "RPBE": -0.53, "range": "0.34 eV, 121% of their mean size (0.01 eV without RPBE)", "signs": "agree"}, "rates": {"about": "By transition-state theory, at kT/h over the highest in free energy of the top and the two sides, with no tunnelling, diffusion or count of equivalent paths. Where two fragments meet, a constant is per site, and is to be multiplied by both coverages. The adsorbate's atoms vibrate harmonically on a rigid slab, with imaginary modes and those under 50 cm⁻¹ raised to that, which understates the entropy of what is loosely bound.", "°C": [200, 300, 400], "forward": {"rev-vdW-DF2_zero_point_change_to_the_top_eV": 0.02, "rev-vdW-DF2_prefactor_over_the_top_at_300_°C_per_s": "3.6e+14", "log10_rate_constant_per_s": {"rev-vdW-DF2": [10.3, 11.1, 11.7], "r²SCAN+rVV10": [8.8, 9.9, 10.6], "optB88-vdW": [11.3, 11.9, 12.3], "RPBE": [13.0, 13.1, 13.1], "range": [4.2, 3.2, 2.5], "range_without_RPBE": [2.5, 2.0, 1.7]}}, "backward": {"rev-vdW-DF2_zero_point_change_to_the_top_eV": -0.01, "rev-vdW-DF2_prefactor_over_the_top_at_300_°C_per_s": "4.0e+13", "log10_rate_constant_per_s": {"rev-vdW-DF2": [7.5, 8.6, 9.4], "r²SCAN+rVV10": [6.0, 7.4, 8.3], "optB88-vdW": [8.6, 9.5, 10.2], "RPBE": [6.7, 7.7, 8.4], "range": [2.6, 2.1, 1.9], "range_without_RPBE": [2.6, 2.1, 1.9]}}}, "in_rev-vdW-DF2": {"apart": {"Rh(CH3NC(CH3)NCH2)(CO)2*": "Rh to 3 Rh; N to 1 Rh (×2); C to 1 Rh (×2); C to 3 Rh", "Rh(CO)2*": "Rh to 3 Rh; C to 1 Rh; C to 3 Rh", "CH3NC(CH3)NCH2*": "C to 1 Rh; N to 2 Rh; N to 1 Rh"}, "along_the_path": {"before": {"eV_against_the_top_on_the_structures_mesh": -0.31, "parting_Rh1–N11_Å": 2.31, "bonded": "Rh to 3 Rh; C to 1 Rh (×2); N to 2 Rh; N to 1 Rh"}, "top": {"eV_against_the_top_on_the_structures_mesh": 0.0, "parting_Rh1–N11_Å": 3.46, "bonded": "Rh to 3 Rh; C to 1 Rh (×2); N to 2 Rh; N to 1 Rh"}, "after": {"eV_against_the_top_on_the_structures_mesh": -0.43, "parting_Rh1–N11_Å": 4.13, "bonded": "Rh to 3 Rh; C to 1 Rh (×2); N to 2 Rh; N to 1 Rh"}}, "at_the_top": {"bonds_to_the_slab_Å": {"Rh1–Rh(s)": [2.5, 2.67, 3.11], "C2–Rh(s)": [2.08], "N5–Rh(s)": [2.11, 2.13], "N11–Rh(s)": [2.05], "C18–Rh(s)": [1.99]}, "own_bonds_Å": {"C2–N5": 1.45, "N5–C6": 1.39, "C6–C7": 1.5, "C6–N11": 1.31, "N11–C12": 1.46, "Rh1–C16": 1.86, "C16–O17": 1.16, "Rh1–C18": 1.97, "C18–O19": 1.19}, "bader_charge_e": -0.56, "bader_charges_e": {"Rh1": 0.23, "C2": 0.21, "N5": -1.03, "C6": 0.98, "C7": 0.02, "N11": -1.07, "C12": 0.32, "C16": 0.91, "O17": -1.11, "C18": 0.79, "O19": -1.09}, "work_function_eV": {"clean": 5.42, "with_it": 4.76}, "d_band_centre_of_the_bonded_atoms_when_clean_eV": -1.77, "largest_move_of_a_slab_atom_Å": 0.14, "wavenumbers_cm-1": "39i 26 38 43 45 62 79 91 128 144 156 177 202 237 243 290 324 329 349 356 360 409 442 479 492 510 533 633 655 807 932 996 1010 1039 1066 1108 1113 1140 1273 1350 1373 1396 1404 1415 1433 1439 1514 1757 1955 2907 2912 2943 2980 2981 2997 3017 3065", "structure_Å": "Rh1 0.00 0.00 2.18; C2 -3.33 -3.01 2.04; H3 -2.41 -3.32 2.56; H4 -4.24 -3.34 2.55; N5 -3.34 -1.60 1.70; C6 -3.36 -0.57 2.62; C7 -3.40 -0.92 4.08; H8 -2.79 -1.81 4.27; H9 -3.04 -0.10 4.71; H10 -4.44 -1.16 4.38; N11 -3.40 0.65 2.16; C12 -3.48 1.78 3.08; H13 -4.32 1.66 3.79; H14 -2.54 1.90 3.64; H15 -3.65 2.70 2.50; C16 0.40 1.37 3.37; O17 0.77 2.24 4.04; C18 1.45 -1.33 1.99; O19 2.20 -1.78 2.78; Rh(s) 0.77 -1.51 0.12; Rh(s) -0.62 0.96 -0.04; Rh(s) 2.07 0.91 0.05; Rh(s) -3.30 -3.80 0.10; Rh(s) -4.65 -1.43 0.05; Rh(s) -1.97 -1.42 0.09; Rh(s) -3.32 0.94 0.13"}}, "notes": ["Whatever has over nine atoms other than H is in a wider cell than the rest. Each energy is taken against its own cell's clean slab.", "In RPBE the top lies below the reactants or the products, so the barrier is only the rise to the higher of those."], "doubts": ["Some of these results are doubtful; see the notes after them."], "notes_on_the_results": {"doubts": ["Rh(CH3NC(CH3)NCH2)(CO)2* has a ligand that touches its Rh only by another atom than the usual C, which is 2.82 Å away.", "Rh(CO)2* has a ligand that touches its Rh only by another atom than the usual C, which is 2.59 Å away."]}, "run_times": ["a search for a fragment's poses with the learned potential PET-MAD (119 atoms): 1,095 s on 16 vCPUs (AMD EPYC).", "a search for a step's saddles with the learned potential PET-MAD (119 atoms): 1,948 s on 16 vCPUs (AMD EPYC).", "rev-vdW-DF2 search for a saddle and its ends in our DFT code, with the learned potential PET-MAD choosing the steps, 2 runs (119 atoms): 2,043 to 2,163 s each on 16 vCPUs (AMD EPYC, Intel Xeon).", "rev-vdW-DF2 relaxation of a slab in our DFT code (100 atoms): 59 s on 16 vCPUs (AMD EPYC).", "rev-vdW-DF2 single point on a slab in our DFT code, with a search for lower electronic states, 3 runs (100 to 119 atoms): 37 to 1,854 s each on 16 vCPUs (AMD EPYC).", "r²SCAN+rVV10 single point on a slab in our DFT code, with a search for lower electronic states, 2 runs (100 to 119 atoms): 352 to 1,789 s each on 16 vCPUs (AMD EPYC, Intel Xeon).", "optB88-vdW single point on a slab in our DFT code, with a search for lower electronic states, 2 runs (100 to 119 atoms): 75 to 176 s each on 16 vCPUs (AMD EPYC).", "RPBE single point on a slab in our DFT code, with a search for lower electronic states, 2 runs (100 to 119 atoms): 57 to 110 s each on 16 vCPUs (AMD EPYC).", "searches for saddles and their ends with a learned potential, and not DFT (119 atoms): 12 s on one shared H100.", "rev-vdW-DF2 force constants of an adsorbate by finite differences in our DFT code, 4 runs (119 atoms): 1,139 to 2,994 s each on 16 vCPUs (AMD EPYC, Intel Xeon)."]}